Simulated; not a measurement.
{"formula": "WFeIr6", "space_group": "P4/mmm", "property": "relaxed structure and formation energy", "method": {"name": "r²SCAN", "program": "dft", "known_error": "On magnetic metals in our tests, it missed measured formation enthalpies by 0.08 eV per atom and volumes by 2% on average. Its competing phases and elements may have used any of our builds. Put on one zero, their energies agreed within 0.13 meV per atom in nine of ten, but about one magnetic run in fifty ended in another state."}, "notes": ["A learned potential took the relaxation's first steps, and DFT finished it. No distortion of lower symmetry was looked for, except any that an order of spins or orbitals brings, so the crystal may be unstable against one.", "The values with spin–orbit coupling rest on a further run, with no atom moved and the spins started along c. All the others leave it out.", "The hull is built from a list of measured and predicted phases of these elements, in the same method. Most of those were relaxed by a learned potential and then loosely by DFT, which in a few left the potential's cell as it was.", "In our tests the cohesive energies of 22 transition metals missed by 0.4 eV per atom on average, and a compound carries its elements' errors in proportion.", "The states at the Fermi level are averaged over about 0.1 eV.", "A label such as Ir1 counts that element's sites, in the structure's order.", "The formation energy is relative to bcc W, ferromagnetic bcc Fe and fcc Ir.", "Our list of phases has no other structure of this formula, so none was compared.", "r²SCAN puts the magnetic metals Cr, Fe and Co too low in energy beside many of their compounds, so one that has been made can seem unstable, most of all where that element is among its competing phases. In our tests, the formation energies of CoSb, Co₂P, Zr₂Co, HfCo₂, FeGe, FeSi and Cr₃Si lay about 0.1 to 0.2 eV per atom above measured ones, but those of Pt's alloys with Cr or Fe (CrPt₃, FePt, FePt₃ and Fe₃Pt) lay about as far below.", "A non-collinear magnetic order, of which none was calculated, may be lower.", "r²SCAN can give a metal moments that are too large, or that the real one lacks, and can choose the wrong order."], "structure": {"cell": {"a": 5.43, "c": 3.843}, "sites": [["W", "1a", 0, 0, 0], ["Fe", "1c", 0.5, 0.5, 0], ["Ir", "2f", 0, 0.5, 0], ["Ir", "4k", 0.2491, 0.2491, 0.5]], "relaxed_in": "r²SCAN", "before_relaxation": {"source": "a calculated one from the Alexandria database", "space_group": "P4/mmm", "cell": {"a": 5.477, "c": 3.861}, "sites": [["W", "1a", 0, 0, 0], ["Fe", "1c", 0.5, 0.5, 0], ["Ir", "2f", 0, 0.5, 0], ["Ir", "4k", 0.2503, 0.2503, 0.5]]}}, "values": {"formation_energy_eV_per_atom": -0.269, "energy_above_hull_meV_per_atom": 0, "cohesive_energy_eV_per_atom": 7.19, "band_gap_eV": 0.0, "states_at_fermi_level_per_eV_per_atom": 0.58, "unenhanced_sommerfeld_coefficient_mJ_per_K2_per_mol_of_atoms": 1.37, "density_g_per_cm3": 20.41, "volume_Å3_per_atom": 14.17, "magnetic_order": "antiferromagnetic", "kind_of_order_is_decided_in_this_method": true, "net_moment_μB_per_formula_unit": 0.0, "formation_energy_with_spin_orbit_eV_per_atom": -0.261, "band_gap_with_spin_orbit_eV": 0.0, "states_at_fermi_level_with_spin_orbit_per_eV_per_atom": 0.65, "dimensions_of_bonding": 3, "is_polar": false, "nearest_neighbours_Å": {"Ir–Ir": 2.71, "W–Ir": 2.71, "Fe–Ir": 2.72}, "neighbours": {"W": "12 Ir (8 at 2.71 and 4 at 2.72 Å) [cuboctahedron]", "Fe": "12 Ir at 2.72 Å [cuboctahedron]", "Ir1": "2 W at 2.72 Å, 2 Fe at 2.72 Å and 8 Ir at 2.72 Å [cuboctahedron]", "Ir2": "8 Ir (2 at 2.71 and 6 at 2.72 Å), 2 W at 2.71 Å and 2 Fe at 2.72 Å [cuboctahedron]"}, "shortest_distances_of_other_pairs_Å": {"W–Fe": 3.84, "W–W": 3.84, "Fe–Fe": 3.84}, "lowest_mixture_of_other_formulas": [{"formula": "WIr3", "space_group": "P6_3/mmc", "share_of_atoms": 0.5, "formation_energy_eV_per_atom": -0.367, "structure_is_from": "the Materials Project"}, {"formula": "FeIr7", "space_group": "Fm-3m", "share_of_atoms": 0.333, "formation_energy_eV_per_atom": -0.071, "structure_is_from": "Alexandria"}, {"formula": "FeIr", "space_group": "Pm-3m", "share_of_atoms": 0.167, "formation_energy_eV_per_atom": -0.2, "structure_is_by_analogy": true}], "energy_above_that_mixture_meV_per_atom": -28}, "run_times": {"relaxation_and_ground_state": ["The learned potential PET-OMat, first guess at the structure, which DFT may not use (8 atoms): 11 s on 4 vCPUs (AMD EPYC).", "r²SCAN single point, 9 runs: from 8 s (8 atoms, 72 k-points, spin-polarised) to 33 s (8 atoms, 784 k-points, spin-polarised) on 4 vCPUs (Intel Xeon), summing to 3.0 min.", "r²SCAN single point, 3 runs (16 atoms, spin-polarised): from 6 s (160 k-points, light settings) to 28 s (8×8×8 k-mesh) on 16 vCPUs, summing to 41 s.", "r²SCAN relaxation, 3 runs (spin-polarised): from 8 s (8 atoms, 784 k-points, 4 steps) to 11 s (8 atoms, 320 k-points, 5 steps) on 16 vCPUs, summing to 29 s.", "r²SCAN single point with band energies (16 atoms, 8×8×8 k-mesh, bands at 94 k-points, spin-polarised): 50 s on 16 vCPUs (Intel Xeon).", "r²SCAN single point with density of states (16 atoms, 5×5×5 k-mesh, 10×10×10 k-mesh for the density of states, spin-polarised): 20 s on 16 vCPUs (Intel Xeon).", "r²SCAN+SOC single point with density of states (16 atoms, 5×5×5 k-mesh, 10×10×10 k-mesh for the density of states): 36 s on 16 vCPUs (AMD EPYC).", "Together these used 60 vCPU-minutes."]}}